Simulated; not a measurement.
{"material": "amorphous Hf₆₉Lu₂₄Zr₇ oxide", "nominal_atomic_percent": {"Hf": 23.96, "Lu": 8.33, "O": 65.28, "Zr": 2.43}, "how_its_cells_were_made": "The learned potential PET-MAD-S 1.6 cooled 6 melts of about 100 atoms (starting temperature 4300 to 4500 K) at 94 to 300 K/ps, with its pressure corrected to DFT's, to 45% of their starting temperature, and then to 300 K in a few ps. VASP, in r²SCAN+rVV10 without spin, then relaxed each glass's atoms and volume at 0 K. Springs kept the hot anions from pairing. So fast a quench leaves more disorder than a real glass has, and the composition may really crystallise or unmix.", "cell": "Number 3 of 6. One cell's values scatter about the glass's.", "atoms_in_the_cell": {"Hf": 23, "Lu": 8, "O": 64, "Zr": 3}, "structure": {"method": "A learned potential's quench, last relaxed in r²SCAN+rVV10 by our DFT code.", "cubic_cell_side_angstrom": 10.688, "positions_angstrom": {"Hf": [[0.39, 2.33, 3.51], [0.35, 5.64, 2.8], [0.37, 3.82, 6.98], [5.61, 2.53, 3.96], [6.34, 9.71, 7.29], [4.14, 10.18, 4.95], [8.8, 1.62, 8.6], [2.54, 6.15, 7.99], [0.86, 8.63, 0.15], [2.75, 2.64, 8.8], [5.3, 8.53, 10.57], [3.3, 7.67, 3.22], [3.36, 0.35, 1.81], [1.12, 0.69, 6.17], [9.74, 9.25, 7.68], [2.95, 3.54, 1.69], [0.45, 1.51, 0.48], [1.01, 7.59, 5.57], [6.04, 2.71, 7.42], [8.45, 10.44, 1.44], [2.86, 9.57, 8.47], [2.99, 6.45, 0.33], [8.45, 6.36, 7.77]], "Lu": [[3.22, 4.75, 4.88], [8.27, 4.08, 5.12], [8.4, 7.27, 0.33], [8.24, 0.53, 5.23], [0.01, 4.77, 10.24], [6.02, 4.9, 9.71], [8.24, 3.15, 1.96], [5.71, 1.41, 10.38]], "O": [[3.99, 5.66, 6.65], [4.28, 4.89, 0.8], [7.65, 2.13, 3.94], [1.83, 1.85, 2.08], [4.06, 9.53, 2.99], [4.3, 3.87, 3.17], [5.21, 8.61, 5.78], [7.98, 10.38, 8.25], [10.22, 7.19, 4.0], [2.03, 2.48, 6.88], [6.72, 7.57, 7.66], [1.83, 7.63, 1.74], [5.61, 0.87, 8.13], [6.76, 4.34, 3.53], [6.35, 6.76, 10.67], [9.99, 6.1, 1.21], [10.32, 2.93, 8.71], [8.13, 9.17, 5.98], [9.9, 1.16, 2.28], [7.2, 2.7, 9.25], [0.34, 9.48, 5.96], [4.06, 6.18, 9.28], [1.57, 10.41, 0.88], [8.24, 9.84, 3.39], [3.04, 8.49, 10.24], [10.0, 0.64, 7.17], [10.46, 2.5, 5.46], [4.7, 10.36, 0.5], [1.7, 5.11, 1.23], [3.01, 10.58, 6.6], [1.29, 6.69, 9.79], [1.41, 0.79, 4.3], [9.78, 8.93, 0.99], [9.47, 0.73, 10.33], [7.39, 7.07, 2.61], [8.68, 5.45, 9.52], [10.18, 3.27, 0.98], [2.59, 0.74, 9.14], [2.24, 7.95, 7.28], [7.58, 6.33, 5.36], [4.48, 7.37, 1.51], [9.37, 4.79, 6.79], [1.38, 5.48, 6.27], [4.21, 2.07, 1.03], [7.12, 9.27, 0.43], [2.59, 8.71, 4.77], [4.63, 3.22, 8.97], [4.9, 9.12, 8.64], [6.88, 4.39, 0.95], [1.95, 6.36, 4.01], [6.04, 0.36, 5.55], [7.21, 1.37, 1.24], [4.69, 6.35, 4.08], [1.64, 4.43, 8.57], [9.71, 4.18, 3.49], [4.18, 1.16, 3.66], [1.83, 2.91, 10.53], [5.05, 3.21, 5.7], [9.02, 7.96, 9.05], [7.87, 2.3, 6.67], [10.03, 7.35, 6.83], [6.58, 4.92, 7.49], [1.65, 3.92, 3.49], [0.75, 9.44, 8.93]], "Zr": [[5.71, 6.61, 6.18], [8.35, 7.92, 4.19], [5.89, 5.67, 2.19]]}}, "density": {"method": "The volume that VASP's r²SCAN+rVV10 gave after the learned potential's quench.", "known_error": "It was 4% from the measured density (root mean square) in 45 oxide glasses and dense films.", "g_per_cm3": 9.25}, "thermal_conductivity": {"method": "Calculated by the harmonic theory of Allen and Feldman, in r²SCAN+rVV10 without spin, by our plane-wave PAW DFT code. That relaxed the cell's atoms again at its volume, to 0.003 eV/Å, and found its force constants by perturbation theory, at 500 eV and Γ. They were interpolated to 4×4×4 wavevectors, with the long-ranged forces of the Born charges. A mode's diffusivity sums its couplings to the others by the heat flux, and we gave that sum's delta function a Gaussian's standard deviation of 1.1 meV, which is four spacings of the lower half of the modes. The modes have Bose–Einstein statistics, and the structure is frozen at every temperature. Anharmonicity, the long free paths of sound waves, any electrons' heat and a film's interfaces are left out.", "known_error": "It usually reads low, and it failed its check on films. For about 55 bulk oxide glasses at room temperature, it gave a median 0.8 of the measured value, and 0.65 to 1.1 for eight in ten. About a quarter of those were measured as diffusivities, which we multiplied by our own heat capacities. For 19 oxide and nitride films the median was 0.8 too, but that range was 0.5 to 1.6, and it predicted the changes between one laboratory's films no better than assuming none. In–Zn and In–Ga–Zn oxides read 0.45 to 0.75, and no oxide of Hf or Zr could be checked. Other temperatures are nearly unchecked, and the cold values can be much lower still, as Si₃N₄'s was at 100 K.", "cautions": ["Some of these results are doubtful; see the notes after them."], "at_300_k_w_per_m_k": 0.876, "along_x_y_and_z_at_300_k_w_per_m_k": [0.831, 0.937, 0.858], "by_temperature_w_per_m_k": {"100 K": 0.44, "150 K": 0.602, "200 K": 0.724, "250 K": 0.813, "300 K": 0.876, "400 K": 0.954, "500 K": 0.998, "600 K": 1.02}, "notes_on_the_results": {"cautions": ["In this cell, the Bragg reflections are near or over our limit for a glass, so there may be some crystalline order."]}}, "dielectric_response": {"method": "Perturbation theory in r²SCAN+rVV10 by our DFT code, on a shifted 2×2×2 mesh, with the ions' part from the harmonic modes at Γ. One soft mode can dominate that part in a cell.", "known_error": "These weren't themselves checked against measurements. In 356 oxide cells both constants were a median 2% above those of a method in VASP, whose static constant erred by about 25% against measured oxides. That one was 1.6 to 1.8 times too high for five of nine films with much La or Zr, and only 0.4 to 0.6 of the four highest measured constants, those of Nb₂O₅, SrTa₂O₆, LaLuO₃ and a bismuth borate.", "electronic_dielectric_constant": 4.37, "static_dielectric_constant": 21.6, "mean_born_charges_e": {"Hf": 4.97, "Lu": 3.83, "O": -2.5, "Zr": 5.11}}, "notes_on_the_results": {"remarks": ["1 of the 6 melts showed Bragg peaks at first, and ended amorphous only when cooled again, faster."]}, "run_times": ["r²SCAN+rVV10 relaxation, perturbation theory with a field and Allen–Feldman sums in our DFT code (98 atoms): 866 s on 16 vCPUs (AMD EPYC)."]}